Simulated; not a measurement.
{"formula": "Ca6AgZn5", "space_group": "Cmmm", "property": "plasma frequency and Fermi velocity", "method": {"name": "r²SCAN", "program": "The DFT code and BoltzTraP2 26.3.1", "known_error": "In our tests on 28 metals, its plasma frequencies missed the measured ones by 13% in the median and were mostly too high, most of all in the magnets Fe and FeSn, at 1.7 and 2.6 times the measured."}, "notes": ["BoltzTraP2 interpolated the bands from 15802 irreducible k-points. The sums over the Fermi surface are at 300 K, without spin–orbit coupling. The plasma frequency is Drude's, unscreened. All electrons are taken to have one mean free path λ, which isn't calculated. Correlations that make electrons heavier are left out."], "values": {"plasma_frequency_eV": 5.08, "rms_fermi_velocity_1e5_m_per_s": 6.24, "resistivity_times_mean_free_path_1e-16_ohm_m2": 12.9, "lowest_plasma_frequency_eV": 4.69, "highest_plasma_frequency_eV": 5.62, "resistivity_times_mean_free_path_along_best_axis_1e-16_ohm_m2": 11.0, "resistivity_times_mean_free_path_along_worst_axis_1e-16_ohm_m2": 14.9}, "structure": {"cell": {"a": 5.176, "b": 15.538, "c": 7.305}, "sites": [["Ca", "4k", 0, 0, 0.2503], ["Ca", "8n", 0, 0.3332, 0.2506], ["Ag", "2b", 0.5, 0, 0], ["Zn", "2c", 0.5, 0, 0.5], ["Zn", "4i", 0, 0.1701, 0], ["Zn", "4j", 0, 0.1663, 0.5]], "relaxed_in": "r²SCAN", "starting_structure": "a calculated one from the Alexandria database"}, "ground_state": {"method": "r²SCAN", "program": "dft", "energy_above_hull_meV_per_atom": 31, "magnetic_order": "none"}, "notes_on_the_results": {"notes": ["The plasma frequency is 5.62 eV along c, 4.88 along a and 4.69 along b, with a root mean square of 5.08. On their own k-mesh, these sums have 0.62 states per eV and atom at the Fermi level.", "The resistivity times λ is 11.0 × 10⁻¹⁶ Ω m² along c, 13.3 along a and 14.9 along b, with a harmonic mean of 12.9."]}, "run_times": {"this_property": ["r²SCAN single point with band energies, 25 runs (12 atoms, 144 k-points): from 13 s (bands at 60 k-points) to 66 s (bands at 1,756 k-points) on 16 vCPUs, summing to 18 min.", "BoltzTraP2, band interpolation and Boltzmann transport, 5 runs (12 atoms, 10 bands): from 5 s (60 irreducible k-points) to 33 s (2,169 irreducible k-points) on 4 vCPUs (AMD EPYC), summing to 64 s.", "BoltzTraP2, band interpolation and Boltzmann transport, 2 runs (12 atoms, 10 bands): 1.8 min (5,850 irreducible k-points) and 17 min (15,802 irreducible k-points) on 32 vCPUs (AMD EPYC).", "Together these used 15 vCPU-hours."]}}